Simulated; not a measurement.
{"material": "amorphous Be₀.₇In₀.₃O₁.₁₅ on Si", "family": "amorphous insulators on silicon, germanium and other cubic channels", "design": {"channel": "Si", "host": "Be", "guest": "In", "share": 0.3, "nitrogen": 0}, "what": "one cell of amorphous Be₀.₇In₀.₃O₁.₁₅", "formula": "Be46In20O76", "method": "Quenched from the melt with the learned potential PET-MAD, which also gave the vibrations, and relaxed with its cell in r²SCAN (our DFT code). The gap with vibrations is from one snapshot, so its difference from the gap at rest is noisy. A gap is at Γ. It passes over one filled level for every 20 anions, and up to as many empty ones that are spread over fewer than ten atoms. The optical permittivity is from r²SCAN in VASP.", "check_against_measurements": {"summary": "This method failed its check, against internal photoemission from one group on 12 channels and photoemission from seven groups on silicon. Between channels, a change in the insulator's conduction edge over the channel's valence edge was 0.68 eV off (root mean square), where 0.5 was allowed and predicting no change gives 0.70. A change of insulator was 0.69 eV off for electrons, against 0.64, and 0.87 for holes, against 0.92. Without silica, both were about twice as far off as predicting no change. Against internal photoemission, the conduction edges of insulators other than silica lay 0.5 eV too low on silicon, on average, and 0.5 eV too high on germanium. Barriers for holes were 0.7 eV too high on average, and Al₂O₃'s and HfO₂'s on silicon 0.9 to 2.3 eV too high. Nine of the alloy channels weren't compared, SiGe among them. The channel's gap, which the barrier for electrons subtracts, is unchecked, as are the density, the permittivity and the bonds.", "properties": {}}, "caveats": ["By our own rule, a cell is partly crystallised if its cations' strongest Bragg peak is over half a perfect crystal's. Glassy ones have 0.15 to 0.4 of it, and some lie between.", "The hybrid's gaps of these glasses can miss those of real films by about 2 eV either way. Silica's is 9.9 eV against a measured 8.9 (Afanas'ev and Stesmans, 2000)."], "quench_ps": 15.3, "partly_crystallised": false, "density_g_cm3": 4.351, "optical_permittivity_zz": 3.284, "gap_ev": {"r2scan": 2.415, "hse06": 3.476, "dielectric_dependent_pbe0": 4.737, "dielectric_dependent_pbe0_with_vibrations": 4.332}, "cations": {"Be": {"anions_around": 3.652, "median_bond_angstrom": 1.609}, "In": {"anions_around": 5.3, "median_bond_angstrom": 2.136}}, "largest_force_left_ev_angstrom": 0.05, "structure_from_learned_potential": {"lattice_angstrom": [[11.467, 0.0, 0.0], [0.0, 11.467, 0.0], [0.0, 0.0, 11.467]], "sites_fractional": [["O", 0.3591, 0.2574, 0.2533], ["Be", 0.2599, 0.5037, 0.1273], ["O", 0.8562, 0.1834, 0.1905], ["O", 0.958, 0.2878, 0.3981], ["O", 0.145, 0.3101, 0.6056], ["O", 0.7895, 0.3614, 0.6392], ["O", 0.3125, 0.679, 0.8184], ["Be", 0.2206, 0.302, 0.4874], ["O", 0.8188, 0.0104, 0.0205], ["O", 0.499, 0.2183, 0.6612], ["O", 0.7423, 0.0977, 0.8165], ["O", 0.6303, 0.2229, 0.2317], ["O", 0.0067, 0.4959, 0.5647], ["In", 0.7155, 0.8663, 0.2849], ["O", 0.2336, 0.9451, 0.0321], ["O", 0.1214, 0.2794, 0.2105], ["In", 0.019, 0.1432, 0.2915], ["O", 0.6068, 0.0944, 0.9929], ["Be", 0.4743, 0.0877, 0.0113], ["O", 0.3558, 0.0688, 0.5655], ["O", 0.6426, 0.9038, 0.1259], ["Be", 0.7776, 0.7561, 0.5283], ["Be", 0.3813, 0.9407, 0.4842], ["O", 0.1345, 0.5462, 0.1662], ["O", 0.9557, 0.0269, 0.8334], ["Be", 0.5051, 0.8947, 0.1024], ["Be", 0.6705, 0.0995, 0.4498], ["Be", 0.0625, 0.7507, 0.8966], ["Be", 0.861, 0.6427, 0.2539], ["Be", 0.56, 0.8352, 0.8654], ["O", 0.2422, 0.2986, 0.8204], ["In", 0.4101, 0.0654, 0.7386], ["Be", 0.6875, 0.9975, 0.0443], ["Be", 0.675, 0.9828, 0.7914], ["O", 0.8299, 0.8454, 0.4413], ["O", 0.2144, 0.5158, 0.672], ["O", 0.1928, 0.1925, 0.41], ["O", 0.0758, 0.3669, 0.9668], ["Be", 0.427, 0.6851, 0.1225], ["O", 0.2492, 0.8809, 0.5009], ["O", 0.3747, 0.6131, 0.4426], ["Be", 0.6321, 0.5977, 0.2345], ["In", 0.5323, 0.6991, 0.4689], ["Be", 0.6634, 0.1705, 0.904], ["Be", 0.1417, 0.2693, 0.7345], ["In", 0.4834, 0.1234, 0.2808], ["In", 0.6065, 0.4252, 0.9565], ["O", 0.1778, 0.0846, 0.7825], ["O", 0.9535, 0.591, 0.3381], ["O", 0.549, 0.1501, 0.4509], ["O", 0.479, 0.8558, 0.5353], ["Be", 0.9997, 0.2674, 0.9118], ["Be", 0.2832, 0.4274, 0.763], ["O", 0.7555, 0.1121, 0.5543], ["Be", 0.7606, 0.7931, 0.7348], ["Be", 0.1836, 0.949, 0.8043], ["Be", 0.9517, 0.5879, 0.4746], ["O", 0.0825, 0.7252, 0.037], ["Be", 0.1933, 0.5887, 0.7827], ["O", 0.6925, 0.859, 0.8415], ["O", 0.8484, 0.5704, 0.9865], ["In", 0.0436, 0.4263, 0.2966], ["In", 0.4731, 0.5925, 0.7318], ["Be", 0.8563, 0.0846, 0.8999], ["O", 0.4138, 0.4245, 0.7318], ["O", 0.8367, 0.6351, 0.5417], ["O", 0.5009, 0.3692, 0.0949], ["In", 0.9792, 0.6815, 0.6715], ["O", 0.4965, 0.7766, 0.7544], ["O", 0.0938, 0.8525, 0.8058], ["O", 0.5706, 0.9865, 0.7093], ["O", 0.2657, 0.3715, 0.0603], ["Be", 0.7386, 0.1525, 0.2518], ["Be", 0.2334, 0.2001, 0.2739], ["Be", 0.9021, 0.1065, 0.0812], ["Be", 0.2976, 0.6147, 0.9376], ["O", 0.5356, 0.6059, 0.1231], ["O", 0.246, 0.503, 0.8854], ["In", 0.8865, 0.9879, 0.5503], ["Be", 0.1509, 0.2857, 0.0763], ["O", 0.0678, 0.6304, 0.8226], ["In", 0.3899, 0.4356, 0.3848], ["O", 0.1929, 0.4337, 0.4322], ["In", 0.7312, 0.5312, 0.6687], ["Be", 0.0353, 0.1055, 0.7554], ["In", 0.6819, 0.2213, 0.6822], ["Be", 0.8508, 0.3019, 0.1034], ["O", 0.4451, 0.0289, 0.1271], ["O", 0.8968, 0.2113, 0.9811], ["O", 0.6816, 0.7911, 0.6159], ["O", 0.9242, 0.417, 0.1431], ["In", 0.0201, 0.5308, 0.0193], ["Be", 0.4305, 0.3324, 0.6411], ["Be", 0.1558, 0.055, 0.0826], ["In", 0.2968, 0.9217, 0.211], ["O", 0.5713, 0.4609, 0.2834], ["O", 0.0141, 0.2466, 0.777], ["O", 0.057, 0.7105, 0.5032], ["In", 0.172, 0.0455, 0.5132], ["Be", 0.1431, 0.4588, 0.57], ["In", 0.2311, 0.7136, 0.4398], ["O", 0.7618, 0.5822, 0.1984], ["Be", 0.1668, 0.6844, 0.1419], ["O", 0.5728, 0.5616, 0.5819], ["Be", 0.4459, 0.1761, 0.5321], ["O", 0.4298, 0.8043, 0.175], ["O", 0.3039, 0.6374, 0.0679], ["Be", 0.2128, 0.3806, 0.9328], ["In", 0.9561, 0.3073, 0.5776], ["O", 0.8891, 0.8555, 0.6862], ["O", 0.1689, 0.7689, 0.2645], ["O", 0.3142, 0.9146, 0.8068], ["O", 0.3721, 0.3094, 0.5175], ["O", 0.8825, 0.7837, 0.2192], ["Be", 0.96, 0.8949, 0.8048], ["O", 0.0215, 0.0935, 0.6126], ["Be", 0.4892, 0.4901, 0.1748], ["O", 0.1622, 0.1697, 0.0035], ["O", 0.8145, 0.6614, 0.7686], ["Be", 0.3686, 0.7966, 0.7939], ["Be", 0.3709, 0.3448, 0.1461], ["O", 0.7232, 0.0443, 0.335], ["O", 0.3933, 0.9815, 0.3545], ["O", 0.0162, 0.9911, 0.4019], ["Be", 0.3425, 0.9467, 0.9482], ["In", 0.0034, 0.8135, 0.3558], ["In", 0.9476, 0.8679, 0.0666], ["O", 0.619, 0.5455, 0.8281], ["O", 0.1968, 0.0759, 0.2198], ["O", 0.638, 0.7086, 0.3297], ["O", 0.4731, 0.8803, 0.9595], ["O", 0.3577, 0.4799, 0.216], ["O", 0.9181, 0.7904, 0.9078], ["O", 0.6372, 0.2859, 0.8512], ["Be", 0.2402, 0.1604, 0.8921], ["O", 0.0129, 0.0275, 0.1182], ["Be", 0.5603, 0.8612, 0.6446], ["Be", 0.8457, 0.6711, 0.8997], ["Be", 0.807, 0.4936, 0.1087], ["O", 0.7251, 0.3786, 0.0906], ["Be", 0.6172, 0.3498, 0.189], ["O", 0.3756, 0.1028, 0.9147]]}, "structure_after_r2scan": {"lattice_angstrom": [[11.649, 0.125, 0.119], [0.125, 11.224, 0.048], [0.119, 0.048, 11.466]], "sites_fractional": [["O", 0.3565, 0.2547, 0.2525], ["Be", 0.2615, 0.5049, 0.124], ["O", 0.8571, 0.1859, 0.1943], ["O", 0.9619, 0.288, 0.4016], ["O", 0.1499, 0.305, 0.6079], ["O", 0.7935, 0.3599, 0.6426], ["O", 0.3113, 0.6824, 0.8115], ["Be", 0.2224, 0.2987, 0.4885], ["O", 0.8167, 0.0149, 0.0262], ["O", 0.5011, 0.221, 0.6562], ["O", 0.7424, 0.1011, 0.8192], ["O", 0.6307, 0.2181, 0.2302], ["O", 0.0066, 0.4932, 0.5674], ["In", 0.7152, 0.8624, 0.2833], ["O", 0.2373, 0.9401, 0.0356], ["O", 0.123, 0.2792, 0.2114], ["In", 0.0191, 0.1418, 0.2923], ["O", 0.6027, 0.0922, 0.989], ["Be", 0.4722, 0.0861, 0.0108], ["O", 0.3567, 0.0695, 0.5687], ["O", 0.6409, 0.9006, 0.1257], ["Be", 0.7768, 0.7554, 0.5286], ["Be", 0.3829, 0.9408, 0.4891], ["O", 0.1366, 0.5464, 0.1661], ["O", 0.9534, 0.031, 0.8368], ["Be", 0.5054, 0.8898, 0.1025], ["Be", 0.6696, 0.0959, 0.4498], ["Be", 0.0624, 0.7537, 0.8945], ["Be", 0.8605, 0.6415, 0.2539], ["Be", 0.5604, 0.8318, 0.8669], ["O", 0.2439, 0.2975, 0.821], ["In", 0.4148, 0.0692, 0.7392], ["Be", 0.6859, 0.9973, 0.0449], ["Be", 0.6745, 0.9849, 0.7972], ["O", 0.8288, 0.8433, 0.4397], ["O", 0.2107, 0.5185, 0.6683], ["O", 0.1952, 0.1898, 0.4112], ["O", 0.0786, 0.3675, 0.9695], ["Be", 0.4274, 0.6802, 0.1108], ["O", 0.2531, 0.8778, 0.5125], ["O", 0.3724, 0.614, 0.4423], ["Be", 0.6338, 0.5917, 0.2374], ["In", 0.527, 0.6971, 0.4662], ["Be", 0.6583, 0.1753, 0.9038], ["Be", 0.1489, 0.2529, 0.7365], ["In", 0.4841, 0.1192, 0.2805], ["In", 0.6073, 0.4369, 0.9614], ["O", 0.1743, 0.0932, 0.7761], ["O", 0.9516, 0.5913, 0.3394], ["O", 0.5475, 0.1434, 0.4483], ["O", 0.4851, 0.8584, 0.538], ["Be", 0.9988, 0.274, 0.9125], ["Be", 0.2801, 0.4276, 0.7589], ["O", 0.7512, 0.111, 0.5532], ["Be", 0.7636, 0.7941, 0.737], ["Be", 0.1845, 0.9546, 0.802], ["Be", 0.9476, 0.5826, 0.4756], ["O", 0.0817, 0.7267, 0.0363], ["Be", 0.1921, 0.593, 0.7788], ["O", 0.6918, 0.8572, 0.8458], ["O", 0.8503, 0.5736, 0.9888], ["In", 0.044, 0.4262, 0.2974], ["In", 0.4742, 0.5924, 0.7307], ["Be", 0.8535, 0.0903, 0.903], ["O", 0.4086, 0.427, 0.7265], ["O", 0.8353, 0.6318, 0.5414], ["O", 0.5023, 0.3621, 0.0949], ["In", 0.9786, 0.6759, 0.6706], ["O", 0.4978, 0.7787, 0.7556], ["O", 0.0955, 0.8591, 0.8072], ["O", 0.5743, 0.9897, 0.7135], ["O", 0.2681, 0.3707, 0.0586], ["Be", 0.7402, 0.1507, 0.2526], ["Be", 0.2331, 0.196, 0.2748], ["Be", 0.9021, 0.1096, 0.0836], ["Be", 0.2942, 0.6182, 0.9316], ["O", 0.5367, 0.5973, 0.1022], ["O", 0.2432, 0.5056, 0.8822], ["In", 0.8853, 0.9877, 0.5487], ["Be", 0.1536, 0.285, 0.0777], ["O", 0.0682, 0.6329, 0.821], ["In", 0.3793, 0.4363, 0.3809], ["O", 0.1917, 0.4345, 0.4323], ["In", 0.7308, 0.5331, 0.6693], ["Be", 0.029, 0.1093, 0.7564], ["In", 0.6805, 0.2246, 0.6821], ["Be", 0.8512, 0.3048, 0.1052], ["O", 0.4443, 0.0269, 0.1283], ["O", 0.897, 0.2168, 0.9826], ["O", 0.6866, 0.7933, 0.621], ["O", 0.924, 0.419, 0.1448], ["In", 0.0209, 0.5344, 0.022], ["Be", 0.431, 0.3361, 0.6346], ["Be", 0.1574, 0.0507, 0.0847], ["In", 0.2993, 0.9169, 0.2145], ["O", 0.5716, 0.4633, 0.2772], ["O", 0.0157, 0.2525, 0.7788], ["O", 0.0551, 0.7117, 0.5026], ["In", 0.1713, 0.0442, 0.5176], ["Be", 0.1415, 0.4557, 0.572], ["In", 0.2263, 0.7125, 0.4439], ["O", 0.7619, 0.5835, 0.2009], ["Be", 0.1654, 0.6869, 0.1419], ["O", 0.5749, 0.5605, 0.5806], ["Be", 0.4464, 0.1744, 0.5302], ["O", 0.4314, 0.7959, 0.1748], ["O", 0.304, 0.6384, 0.0614], ["Be", 0.213, 0.382, 0.9319], ["In", 0.9602, 0.3019, 0.5832], ["O", 0.892, 0.8576, 0.6878], ["O", 0.1683, 0.7674, 0.2655], ["O", 0.3141, 0.92, 0.8076], ["O", 0.3718, 0.3089, 0.5145], ["O", 0.8821, 0.7825, 0.2172], ["Be", 0.9608, 0.8977, 0.804], ["O", 0.0151, 0.0971, 0.6141], ["Be", 0.4897, 0.4873, 0.1702], ["O", 0.1663, 0.1669, 0.0061], ["O", 0.8179, 0.66, 0.7698], ["Be", 0.3697, 0.8001, 0.7897], ["Be", 0.3727, 0.341, 0.1429], ["O", 0.7263, 0.0408, 0.3355], ["O", 0.3909, 0.9772, 0.3568], ["O", 0.0177, 0.9882, 0.406], ["Be", 0.3428, 0.9444, 0.9495], ["In", 0.9999, 0.8101, 0.3529], ["In", 0.9461, 0.8697, 0.0654], ["O", 0.6184, 0.5519, 0.8257], ["O", 0.1939, 0.0707, 0.2224], ["O", 0.6313, 0.7068, 0.326], ["O", 0.4722, 0.8772, 0.9608], ["O", 0.3595, 0.4832, 0.2115], ["O", 0.9194, 0.7932, 0.9067], ["O", 0.6305, 0.2933, 0.8513], ["Be", 0.2443, 0.1636, 0.8952], ["O", 0.0129, 0.0286, 0.1182], ["Be", 0.5651, 0.8622, 0.6465], ["Be", 0.8465, 0.6743, 0.9], ["Be", 0.8079, 0.4963, 0.1079], ["O", 0.7262, 0.3809, 0.0906], ["Be", 0.6179, 0.3467, 0.186], ["O", 0.3752, 0.1038, 0.9158]]}, "run_times": ["r²SCAN and HSE06 on the channel's crystal in our DFT code (8 atoms): 26 s on 16 vCPUs (Intel Xeon).", "melt, quench and vibrations of the glass with PET-MAD, 6 runs (142 atoms): 2,126 to 3,503 s each on 4 vCPUs (AMD EPYC, Intel Xeon).", "r²SCAN relaxation of the glass in our DFT code, 6 runs (142 atoms): 213 to 849 s each on 16 vCPUs (AMD EPYC).", "levels of the glass in our DFT code, once with HSE06 and twice with dielectric-dependent PBE0, 6 runs (142 atoms): 196 to 513 s each on 16 vCPUs (AMD EPYC).", "melt and quench of the insulator on the channel with PET-MAD, 10 runs (261 atoms): 742 to 6,594 s each on 16 vCPUs (AMD EPYC, Intel Xeon).", "r²SCAN relaxation of the stack in our DFT code, 10 runs (261 atoms): 170 to 420 s each on 16 vCPUs (AMD EPYC, Intel Xeon)."]}